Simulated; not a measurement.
{"formula": "Sc3HfIn4", "space_group": "Pmma", "property": "magnetic ground state among collinear orders", "method": {"name": "r²SCAN", "program": "dft", "known_error": "On metals with no moment on V to Ni or in an f shell in our tests, it told rightly whether a magnet has a net moment or is an antiferromagnet in 4 of 7, gave moments to 7 of 18 that have no magnetic order, and made weak magnets' moments several times too large. Its competing phases and elements may have used any of our builds. Put on one zero, their energies agreed within 0.13 meV per atom in nine of ten, but about one magnetic run in fifty ended in another state."}, "notes": ["The moments are spins alone, and a site's is that within a sphere whose radius is about 0.4 of its atom's shortest bond.", "A label such as Sc1 counts that element's sites, in the structure's order.", "The values with spin–orbit coupling rest on a further run, with no atom moved and the spins started along c. All the others leave it out.", "The polarisation is averaged over about 0.1 eV.", "r²SCAN can give a metal moments that are too large, or that the real one lacks, and can choose the wrong order."], "caution": "Some of these results are doubtful; see the notes after them.", "values": {"magnetic_order": "ferromagnetic", "kind_of_order_is_decided_in_this_method": false, "net_moment_μB_per_formula_unit": 2.62, "magnetisation_T": 0.17, "site_moments_μB": {"Sc1": 0.51, "Sc2": 0.44, "Sc3": 0.4, "Hf": 0.57}, "spin_polarisation_at_fermi_level_percent": 43, "with_spin_orbit": {"sizes_of_spin_moments_μB": {"Sc": 0.44, "Hf": 0.54}, "net_spin_moment_μB_per_formula_unit": 2.49}, "without_it_on_the_same_k_points": {"sizes_of_spin_moments_μB": {"Sc": 0.44, "Hf": 0.54}, "net_spin_moment_μB_per_formula_unit": 2.49}, "list_of_orders": [{"order": "parallel spins", "energy_meV_per_magnetic_atom": 0}, {"order": "spins opposed in none of the Sc1–Sc2 pairs at 3.16 Å, none of the Hf–Sc3 pairs at 3.16 Å and all at 4.35 Å", "energy_meV_per_magnetic_atom": 1.6}, {"order": "spins opposed in none of the Sc1–Sc2 pairs at 3.16 Å, none of the Hf–Sc3 pairs at 3.16 Å and half at 4.35 Å", "energy_meV_per_magnetic_atom": 1.9}]}, "structure": {"cell": {"a": 10.259, "b": 6.4, "c": 5.381}, "sites": [["Sc", "2a", 0, 0, 0], ["Sc", "2e", 0.25, 0, 0.343], ["Sc", "2f", 0.25, 0.5, 0.3434], ["Hf", "2b", 0, 0.5, 0], ["In", "4h", 0, 0.251, 0.5], ["In", "4k", 0.25, 0.2513, 0.8485]], "relaxed_in": "r²SCAN", "starting_structure": "a calculated one from the Alexandria database"}, "ground_state": {"method": "r²SCAN", "program": "dft", "energy_above_hull_meV_per_atom": 43}, "notes_on_the_results": {"notes": ["By their coarse meshes of k-points, the list's energies can be several meV off.", "The magnetic order is undecided, since the lowest states are too close to rank with confidence. One of them has opposed spins and no net moment, and the values are for another.", "This is the lowest state found from 54 collinear starts. The list's distances and energies, per Sc or Hf atom, are from rougher runs with fewer k-points, on the structure relaxed from parallel spins. With the two compared states relaxed and with the full k-points, the best other state of short period lies 1.9 meV per Sc or Hf atom higher. An order that turns over less often, as with two layers up and two down, or unevenly, as with one spin in four, lies closer to parallel spins, at +1.4 meV per Sc or Hf atom with the full k-points, but isn't counted as the best other state. The list leaves out further states, from +9.9 up."]}}